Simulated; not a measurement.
{"title": "PCl₂* → PCl* + Cl*, at neighbouring atoms of two dimers in one row (Si–PCl₂ and Si–Cl) on Si(001)-2×1", "sort": "decomposition of an adsorbed fragment", "process": "epitaxy on Si from the vapour, or its doping, pretreatment or contamination", "equation": "PCl₂* → PCl* + Cl*", "surface": "Si(001)-2×1: rows of dimers, eight to a cell. It is clean but for the reacting site. The site is neighbouring atoms of two dimers in one row (Si and Si), of which the first bears PCl₂ and the second Cl. In the equation, * marks a group on the surface.", "series": [{"series": "decomposition of an adsorbed fragment, as the reaction changes (crystal: Si; face: (001)-2×1; cover of the other sites: none; site: neighbouring atoms of two dimers in one row; other atom's group: Cl)", "what_changes": "the reaction", "here": "PCl₂* → PCl* + Cl*, at neighbouring atoms of two dimers in one row (Si–PCl₂ and Si–Cl)"}, {"series": "decomposition of an adsorbed fragment, as the site changes (reaction: PCl₂* → PCl* + Cl*; crystal: Si; face: (001)-2×1; cover of the other sites: none; other atom's group: Cl)", "what_changes": "the site", "here": "at neighbouring atoms of two dimers in one row (Si–PCl₂ and Si–Cl)"}, {"series": "decomposition of an adsorbed fragment, as the crystal changes (reaction: PCl₂* → PCl* + Cl*; face: (001)-2×1; cover of the other sites: none; site: neighbouring atoms of two dimers in one row; other atom's group: Cl)", "what_changes": "the crystal", "here": "Si, at neighbouring atoms of two dimers in one row (Si–PCl₂ and Si–Cl)"}], "method": {"slab": "The slab has 7 atomic layers, and was built at the bulk's r²SCAN+rVV10 lattice constants. Its lowest two layers are held, as is the underside's ending of H. The top's reconstruction and cover were chosen, and weren't tested against others. For this record DFT relaxed all but the 64 held atoms of the slab's 148 (Si₁₁₂PH₃₂Cl₃), in a periodic cell of 15.37 by 15.37 Å at 90° (2.36 nm²) that is 25 Å high. Any DFT that went into making the slab beforehand, as for its lattice constants, was done in our DFT code, another plane-wave PAW code.", "dft": "Plane-wave PAW DFT in VASP 6.6.1, with a cutoff of 500 eV, the single k-point (0.25, 0.25), Gaussian smearing of 0.02 eV and a dipole correction. The PAW datasets are VASP's Cl_h, H_GW, P_h and Si, whose projectors are applied in real space on slabs. Structures were converged on r²SCAN+rVV10's own forces, to 0.03 eV/Å unless a doubt says otherwise, by our optimiser, in which a learned potential only chooses the next point, or for some of this step's minima by a preconditioned L-BFGS on DFT's forces alone. Each energy is then a single point from a fresh start, with its total moment held at a whole number. Where a closed shell on a slab had orbitals that polarise easily, or a narrow gap, a start with opposed moments was tried too, and a triplet if that won, if the gap was narrow or, in r²SCAN+rVV10, if one atom had filled and empty levels close together. A molecule with a small gap was tried at other total moments. Other methods began from r²SCAN+rVV10's moments, and on a slab kept an open shell's total. The lowest state is given, and that search can miss a lower one. The values in HSE06-D3(BJ), rev-vdW-DF2 and RPBE are such single points on r²SCAN+rVV10's structures, and not those methods' own minima or saddles. RPBE has no dispersion term, so can put a state that dispersion binds, as it does a large adsorbed molecule, far too high. Short launches in RPBE start each run, seed its spins, and print the charges of r²SCAN+rVV10's orbitals, which they then hold still. Their energies and forces, of which VASP can warn, aren't used.", "search": "Paths were searched with the potential PET-MAD (PET-MAD-S 1.6, learned from r²SCAN without spin), with D3(BJ) added. From 13 choices of reacting atoms it relaxed 112 poses with the bonds half made, tried to climb from 16 of them to saddles, and drove the bonds from 10 other starts, and found 6 paths, repeats included. The choices were of these sorts: the group's Cl moves to a surface Si atom that is bonded to its site, and its P atom bonds to a surface Si atom that is bonded to its site; the group's Cl moves to a surface Si atom that is bonded to its site, and its P atom bonds to a surface Si atom that is two bonds from its site; the group's Cl moves to a surface Si atom that is bonded to its site, and its P atom bonds to a surface Si atom that is three or more bonds from its site; the group's Cl moves to a surface Si atom that is two bonds from its site, and its P atom bonds to a surface Si atom that is bonded to its site; the group's Cl moves to a surface Si atom that is two bonds from its site, and its P atom bonds to a surface Si atom that is three or more bonds from its site; the group's Cl moves to a surface Si atom that is three or more bonds from its site, and its P atom bonds to a surface Si atom that is bonded to its site; the group's Cl moves to a surface Si atom that is three or more bonds from its site, and its P atom bonds to a surface Si atom that is two bonds from its site; the group's Cl moves to a surface Si atom that is three or more bonds from its site, and its P atom bonds to a surface Si atom that is three or more bonds from its site. 2 of the lowest paths were then tried in DFT. The record gives one that runs downhill from the gas if there is one, and otherwise the lowest, preferring those without side reactions. Each saddle has a negative curvature in DFT, and was followed down on both sides. A lower path, or another reaction altogether, may exist.", "zero_point_terms": "They are harmonic, from the vibrations of 11 atoms at and around the reacting bonds, with all the others held. Each is for r²SCAN+rVV10's own states, and needn't suit a method whose value is between others. DFT's are from central differences of 0.03 Å, which soften the turning of an X–H, so that a free H₂'s or HF's reads up to about 200i cm⁻¹. "}, "known_errors": ["This sort of step missed our check against measurements. Against a barrier that we estimated from the measured lifetime of SiH₃ on Si(001) and an assumed prefactor, with zero-point terms added and the lowest of our mechanisms, r²SCAN+rVV10 was 0.34 eV too low (36% of its size). On the same structures the error was 0.34 eV (37%) in HSE06-D3(BJ), 0.53 eV (56%) in rev-vdW-DF2, 0.40 eV (43%) in RPBE. These checks, and any counts of repeated searches, are from calculations in our DFT code, another code. On our DFT code's structures for 81 cases, VASP's barriers and energies differed from that code's by a mean 0.016 eV in r²SCAN+rVV10 (1.4% of their mean size), by 0.009 eV or less in HSE06-D3(BJ) and RPBE (under 1%), and by 0.031 eV in rev-vdW-DF2 (3%). In the 38 quickest of 64 cases that were repeated whole, r²SCAN+rVV10's values differed by a median 0.013 eV (1%). But three of those searches ended with another path or site, and had values up to fourfold, or 1.5 eV, apart.", "In 94 random steps of this kind, a second search with two to four times the tries found a path more than 0.1 eV lower, or one with no barrier, in 6, where barriers averaged 1.0 eV. Six slower ones hadn't ended, and neither search can find a mechanism that wasn't among its routes.", "In our DFT code, a finer k-mesh moved barriers and reaction energies by under 0.01 eV on average (under 1%), and by 0.17 eV at most.", "Energies are electronic ones, extrapolated to no smearing, with no zero-point, thermal or entropy terms and no spin–orbit coupling. They hold for this slab and coverage, and the slab's size wasn't varied for this case."], "doubts": ["Some of these results are doubtful; see the notes after them."], "reacting_bonds": {"site_and_mechanism": "the group's Cl moves to a surface Si atom that is two bonds from its site, and its P atom bonds to a surface Si atom that is bonded to its site", "bonds_to_form": ["Cl148–Si7", "P146–Si12"], "bonds_to_break": ["P146–Cl148"]}, "outcome": "Two saddles were found on the path.", "values": [{"quantity": "barrier", "definition": "The energy of saddle 2 less that of intermediate 1. It's the path's largest rise from a minimum to a later saddle. In HSE06-D3(BJ) and RPBE, another of the path's saddles or minima gives a larger value, which is the one given.", "eV": {"r²SCAN+rVV10": 0.27, "HSE06-D3(BJ)": 0.35, "rev-vdW-DF2": 0.2, "RPBE": 0.19}, "agreement": "The slab's 3 methods with dispersion span 0.15 eV, or 56% of r²SCAN+rVV10's value.", "zero_point_term_to_add_eV": {"r²SCAN+rVV10": 0.0}}, {"quantity": "reverse barrier", "definition": "The energy of saddle 1 less that of the path's end. It's the largest such rise on the way back from the path's end.", "eV": {"r²SCAN+rVV10": 1.66, "HSE06-D3(BJ)": 1.72, "rev-vdW-DF2": 1.33, "RPBE": 1.52}, "agreement": "The slab's 3 methods with dispersion span 0.39 eV, or 23% of r²SCAN+rVV10's value.", "zero_point_term_to_add_eV": {"r²SCAN+rVV10": -0.04}}, {"quantity": "reaction energy", "definition": "The energy of the path's end less that of the surface before the step. It's negative where the step releases energy. The product is the minimum in which this path ends, and may not be the lowest.", "eV": {"r²SCAN+rVV10": -1.48, "HSE06-D3(BJ)": -1.37, "rev-vdW-DF2": -1.22, "RPBE": -1.33}, "agreement": "The slab's 3 methods with dispersion agree on the sign, and span 0.26 eV, or 18% of r²SCAN+rVV10's value. RPBE, without dispersion, has the same sign as r²SCAN+rVV10.", "zero_point_term_to_add_eV": {"r²SCAN+rVV10": 0.02}}, {"quantity": "reaction energy to the lowest product found", "definition": "The same equation's energy, to the lowest product of a separate search over sites and conformers, which a learned potential proposed and DFT relaxed. No path to that product was calculated. This case's series take this value. Its route or site, before it relaxed: the group's Cl moves to a surface Si atom that is three or more bonds from its site, and its P atom bonds to a surface Si atom that is bonded to its site. In it Si12 is bonded to P146, Si28, Si24 and Si11; Si16 is bonded to Cl148, Si32, Si28 and Si15; P146 is bonded to Cl147, Si11 and Si12; Cl148 is bonded to Si16.", "eV": {"r²SCAN+rVV10": -1.61, "HSE06-D3(BJ)": -1.55, "rev-vdW-DF2": -1.54, "RPBE": -1.67}, "agreement": "The slab's 3 methods with dispersion agree on the sign, and span 0.07 eV, or 4% of r²SCAN+rVV10's value. RPBE, without dispersion, has the same sign as r²SCAN+rVV10."}], "rate_constants": {"about": "log₁₀ of rates in s⁻¹ over one saddle at one site, by harmonic transition-state theory. Each takes its method's energies, and r²SCAN+rVV10's quantum vibrations of the atoms that the zero-point terms cover, with those under 50 cm⁻¹ raised to that. The spread is that of the methods with dispersion. It isn't the whole error, since tunnelling, other paths, anharmonic motion and the other atoms' entropy are left out. None is given where a barrier is too low for the theory, or from a molecule that the method binds by under 3kT. They haven't been checked against measurements, and aren't rates of growth or etching.", "tables": [{"of": "From intermediate 1 over saddle 2. In HSE06-D3(BJ) and RPBE another saddle or minimum gives a larger rise, so there the step is probably slower.", "rates": [{"celsius": 400, "log10_per_second": {"r²SCAN+rVV10": 10.1, "HSE06-D3(BJ)": 9.8, "rev-vdW-DF2": 10.6, "RPBE": 11.7}, "spread_in_decades": 0.8}, {"celsius": 600, "log10_per_second": {"r²SCAN+rVV10": 10.5, "HSE06-D3(BJ)": 10.3, "rev-vdW-DF2": 10.9, "RPBE": 11.8}, "spread_in_decades": 0.6}, {"celsius": 800, "log10_per_second": {"r²SCAN+rVV10": 10.8, "HSE06-D3(BJ)": 10.7, "rev-vdW-DF2": 11.1, "RPBE": 11.9}, "spread_in_decades": 0.4}, {"celsius": 1000, "log10_per_second": {"r²SCAN+rVV10": 11.0, "HSE06-D3(BJ)": 10.9, "rev-vdW-DF2": 11.3, "RPBE": 11.9}, "spread_in_decades": 0.4}]}, {"of": "Backwards from the path's end over saddle 1.", "rates": [{"celsius": 400, "log10_per_second": {"r²SCAN+rVV10": 0.6, "HSE06-D3(BJ)": 0.2, "rev-vdW-DF2": 3.0, "RPBE": 1.7}, "spread_in_decades": 2.8}, {"celsius": 600, "log10_per_second": {"r²SCAN+rVV10": 3.4, "HSE06-D3(BJ)": 3.1, "rev-vdW-DF2": 5.3, "RPBE": 4.3}, "spread_in_decades": 2.2}, {"celsius": 800, "log10_per_second": {"r²SCAN+rVV10": 5.2, "HSE06-D3(BJ)": 4.9, "rev-vdW-DF2": 6.7, "RPBE": 5.9}, "spread_in_decades": 1.8}, {"celsius": 1000, "log10_per_second": {"r²SCAN+rVV10": 6.4, "HSE06-D3(BJ)": 6.2, "rev-vdW-DF2": 7.7, "RPBE": 7.0}, "spread_in_decades": 1.5}]}]}, "notes": ["HSE06-D3(BJ)'s values, and any that build on them, are less sure for saddle 1, where r²SCAN+rVV10's gap is under 0.3 eV, since exact exchange on so few k-points can open a false gap.", "HSE06-D3(BJ)'s exact exchange is on VASP's coarser grid (PRECFOCK = Fast). "], "states": {"about": "All of these are r²SCAN+rVV10's, unless a key names another method. An atom's number is its place in the cell, and a bonded neighbour is any atom within about 1.3 times the sum of the covalent radii, which at a saddle can be a mere contact. Energies count from the surface before the step, with any arriving gas far away. An imaginary wavenumber is from DFT's curvature along a direction that the optimiser's model gave, so its size is roughly a lower limit. An atom's moment is that within its Voronoi cell. A slab's gap and edges are those of the whole thin slab at its k-points, surface states and underside included, so they aren't the material's own. Those points omit Γ, so they can overstate even the slab's gap, and serve only to compare states. The dipole is the whole cell's, and is positive where its positive end is on top. Bader's charges are left out where their basins were doubtful, and on a slab with covalent bonds between like atoms, where their signs can mislead. Hirshfeld's are on another scale, and are usually several times smaller. ", "in_order": [{"state": "the surface before the step", "is": "a minimum", "energy_eV": 0.0, "lengths_Å": {"Cl148–Si7": 3.43, "P146–Si12": 3.85, "P146–Cl148": 2.08}, "bonded_neighbours_Å": {"Si7": "Si23 2.33, Si19 2.33, Si8 2.34", "Si12": "Si28 2.34, Si24 2.34, Si11 2.38", "P146": "Cl148 2.08, Cl147 2.09, Si11 2.30", "Cl148": "P146 2.08"}, "hirshfeld_charges_e": {"Si7": 0.09, "Si12": 0.01, "P146": 0.14, "Cl148": -0.05}, "moments_muB": {"cell": 0.0, "Si16": -0.62, "Si12": 0.62}, "gap_eV": {"r²SCAN+rVV10": 0.6, "HSE06-D3(BJ)": 0.96}, "band_edges_from_the_vacuum_eV": {"r²SCAN+rVV10": {"highest_filled": -5.37, "lowest_empty": -4.77}, "HSE06-D3(BJ)": {"highest_filled": -5.53, "lowest_empty": -4.57}}, "dipole_e_Å": -0.4}, {"state": "the path's start", "is": "a minimum", "energy_eV": 0.0, "lengths_Å": {"Cl148–Si7": 3.43, "P146–Si12": 3.85, "P146–Cl148": 2.08}}, {"state": "saddle 1", "is": "a saddle", "energy_eV": 0.18, "lengths_Å": {"Cl148–Si7": 2.21, "P146–Si12": 3.81, "P146–Cl148": 2.6}, "angles_deg": {"P146–Cl148–Si7": 110, "Cl148–P146–Si12": 96}, "bonded_neighbours_Å": {"Si7": "Cl148 2.21, Si23 2.35, Si19 2.40, Si8 2.41", "Si12": "Si28 2.34, Si24 2.34, Si11 2.38", "P146": "Cl147 2.04, Cl148 2.60, Si11 2.26", "Cl148": "Si7 2.21, P146 2.60"}, "hirshfeld_charges_e": {"Si7": 0.08, "Si12": 0.01, "P146": 0.16, "Cl148": -0.03}, "moments_muB": {"cell": 0.0, "Si16": 0.62, "Si12": -0.62}, "gap_eV": {"r²SCAN+rVV10": 0.19, "HSE06-D3(BJ)": 0.47}, "dipole_e_Å": -0.3}, {"state": "intermediate 1", "is": "a minimum", "energy_eV": -0.67, "lengths_Å": {"Cl148–Si7": 2.08, "P146–Si12": 3.82, "P146–Cl148": 3.87}, "bonded_neighbours_Å": {"Si7": "Cl148 2.08, Si23 2.35, Si19 2.35, Si8 2.41", "Si12": "Si24 2.33, Si28 2.33, Si11 2.39", "P146": "Cl147 2.07, Si11 2.25", "Cl148": "Si7 2.08"}, "hirshfeld_charges_e": {"Si7": 0.09, "Si12": 0.01, "P146": 0.06, "Cl148": -0.11}, "moments_muB": {"cell": 0.0, "P146": -0.77, "Si8": 0.62, "Si16": 0.62, "Si12": -0.6}, "gap_eV": {"r²SCAN+rVV10": 0.66, "HSE06-D3(BJ)": 1.02}, "dipole_e_Å": -0.45}, {"state": "saddle 2", "is": "a saddle", "energy_eV": -0.4, "lengths_Å": {"Cl148–Si7": 2.07, "P146–Si12": 3.07, "P146–Cl148": 3.74}, "angles_deg": {"P146–Cl148–Si7": 87, "Cl148–P146–Si12": 105}, "bonded_neighbours_Å": {"Si7": "Cl148 2.07, Si23 2.35, Si19 2.35, Si8 2.40", "Si12": "Si28 2.33, Si24 2.34, Si11 2.38", "P146": "Cl147 2.06, Si11 2.23", "Cl148": "Si7 2.07"}, "hirshfeld_charges_e": {"Si7": 0.09, "Si12": 0.02, "P146": 0.04, "Cl148": -0.1}, "moments_muB": {"cell": 2.0, "P146": 0.64, "Si8": 0.62, "Si16": 0.62, "Si12": -0.49}, "gap_eV": {"r²SCAN+rVV10": 0.64, "HSE06-D3(BJ)": 1.01}, "dipole_e_Å": -0.56}, {"state": "the path's end", "is": "a minimum", "energy_eV": -1.48, "lengths_Å": {"Cl148–Si7": 2.07, "P146–Si12": 2.28, "P146–Cl148": 4.1}, "bonded_neighbours_Å": {"Si7": "Cl148 2.07, Si23 2.35, Si19 2.35, Si8 2.40", "Si12": "P146 2.28, Si24 2.32, Si28 2.33, Si11 2.38", "P146": "Cl147 2.07, Si12 2.28, Si11 2.29", "Cl148": "Si7 2.07"}, "hirshfeld_charges_e": {"Si7": 0.09, "Si12": 0.0, "P146": 0.04, "Cl148": -0.11}, "moments_muB": {"cell": 0.0, "Si8": -0.63, "Si16": 0.62}, "gap_eV": {"r²SCAN+rVV10": 0.6, "HSE06-D3(BJ)": 0.98}, "dipole_e_Å": -0.47}]}, "structures": {"about": "Positions in Å of the reacting groups and the atoms that hold them, with the vacuum along +z. The slab is periodic in its plane, so two bonded atoms may be printed a cell apart. The minima and saddles are r²SCAN+rVV10's.", "the path's start": "Si7 8.72 3.82 14.59; Si8 10.96 3.86 15.27; Si11 8.46 7.68 14.90; Si12 10.84 7.66 14.89; Si19 7.79 1.82 13.83; Si23 7.78 5.77 13.71; Si24 11.43 5.68 13.79; Si28 11.46 9.61 13.77; P146 7.66 7.62 17.06; Cl147 5.63 7.63 16.57; Cl148 7.99 5.60 17.43", "saddle 1": "Si7 8.59 3.92 14.87; Si8 10.97 3.88 15.30; Si11 8.48 7.61 14.88; Si12 10.86 7.63 14.87; Si19 7.79 1.89 13.86; Si23 7.83 5.73 13.58; Si24 11.44 5.65 13.77; Si28 11.46 9.61 13.78; P146 7.69 7.14 16.94; Cl147 5.70 7.46 16.63; Cl148 7.64 4.55 16.76", "saddle 2": "Si7 8.34 3.82 14.95; Si8 10.75 3.85 14.95; Si11 8.40 7.66 14.93; Si12 10.78 7.70 14.87; Si19 7.79 1.85 13.79; Si23 7.76 5.74 13.73; Si24 11.45 5.75 13.76; Si28 11.45 9.63 13.77; P146 8.71 7.37 17.12; Cl147 7.10 8.21 18.09; Cl148 7.54 3.82 16.86", "the path's end": "Si7 8.37 3.81 14.97; Si8 10.77 3.84 14.97; Si11 8.44 7.69 14.85; Si12 10.81 7.67 14.80; Si19 7.80 1.86 13.80; Si23 7.78 5.73 13.75; Si24 11.45 5.71 13.73; Si28 11.43 9.67 13.79; P146 9.68 7.38 16.75; Cl147 9.83 9.23 17.69; Cl148 7.58 3.86 16.89"}, "notes_on_the_results": {"doubts": ["The total spin changes between intermediate 1 and saddle 2. The crossing between the spin states wasn't calculated, and may lie higher or slow the step.", "The total spin changes between saddle 2 and the path's end. The crossing between the spin states wasn't calculated, and may lie higher or slow the step.", "The barrier counts from intermediate 1, in which a bond has already changed, and which lies 0.67 eV below the surface from which the reaction energy counts.", "The single point of saddle 2 has a force of 0.12 eV/Å, where the run that made its structure had 0.02."]}, "run_times": ["relaxations with the learned potential PET-MAD and D3(BJ) (148 atoms): 56 s on 8 vCPUs (Intel Xeon).", "r²SCAN+rVV10 relaxation in VASP, with the learned potential PET-MAD choosing the steps, 6 runs (148 atoms): 923 to 5,485 s each on 32 vCPUs (AMD EPYC, Intel Xeon).", "r²SCAN+rVV10 single point in VASP, after a rough start in RPBE, 21 runs (148 atoms): 1,674 to 6,154 s each on 32 vCPUs (AMD EPYC, Intel Xeon).", "search for the step's paths with the learned potential PET-MAD and D3(BJ) (148 atoms): 2,601 s on 16 vCPUs (AMD EPYC).", "r²SCAN+rVV10 search for saddles and their ends in VASP, with the learned potential PET-MAD choosing the steps, 2 runs (148 atoms): 29,665 to 36,450 s each on 32 vCPUs (AMD EPYC).", "rev-vdW-DF2 single point in VASP, after a rough start in RPBE, 6 runs (148 atoms): 323 to 1,152 s each on 16 vCPUs (AMD EPYC, Intel Xeon).", "RPBE single point in VASP, after a rough start in RPBE, 6 runs (148 atoms): 272 to 918 s each on 16 vCPUs (AMD EPYC, Intel Xeon).", "HSE06-D3(BJ) single point in VASP, after a rough start in RPBE, 6 runs (148 atoms): 1,930 to 4,272 s each on 32 vCPUs (AMD EPYC, Intel Xeon).", "r²SCAN+rVV10 force constants by finite differences in VASP, 5 runs (148 atoms): 12,849 to 23,742 s each on 32 vCPUs (AMD EPYC, Intel Xeon).", "search for the lowest product with the learned potential PET-MAD and D3(BJ) (148 atoms): 290 s on 16 vCPUs (Intel Xeon).", "r²SCAN+rVV10 relaxation in VASP, by a preconditioned L-BFGS, 4 runs (148 atoms): 1,856 to 6,136 s each on 32 vCPUs (AMD EPYC, Intel Xeon)."]}